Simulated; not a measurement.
{"formula": "Ba2GeTe2F2", "space_group": "P-4m2", "property": "band gap", "method": {"name": "HSE06, without phonons or spin–orbit coupling, but for the values that name the coupling", "program": "dft", "known_error": "In our tests on 150 semiconductors to which it gave 1 to 4 eV, HSE06 missed the measured gap by 0.3 eV on average, and was up to about 1 eV too narrow in ionic ones."}, "notes": ["HSE06's band edges were sought on its k-mesh, at points where the ground state's bands lie at or near their edges, and where its own levels pointed to a narrower gap. So a place that symmetry doesn't fix is usually taken from those bands, and is only rough.", "The change that spin–orbit coupling makes to the gap is from HSE06 made self-consistent with it.", "In our tests on 16 gaps under 4 eV, HSE06 with the coupling was 0.2 eV narrower than measured on average, and it can be 1 eV narrower in an ionic crystal.", "Coordinates of k are in the reciprocal axes of the conventional cell."], "values": {"band_gap_eV": 1.04, "gap_type": "indirect", "valence_top_at": "near k = (0.19, 0.19, 0)", "conduction_bottom_at": "Z", "least_direct_gap_eV": 1.63, "least_direct_gap_at": "Z", "band_gap_with_spin_orbit_eV": 0.86, "least_direct_gap_with_spin_orbit_eV": 1.58}, "structure": {"cell": {"a": 4.481, "c": 10.038}, "sites": [["Ba", "2g", 0, 0.5, 0.3584], ["Ge", "1a", 0, 0, 0], ["Te", "2g", 0, 0.5, 0.8158], ["F", "1c", 0.5, 0.5, 0.5], ["F", "1d", 0, 0, 0.5]], "relaxed_in": "r²SCAN+rVV10", "starting_structure": "a calculated one from the Open Quantum Materials Database"}, "ground_state": {"method": "r²SCAN+rVV10", "program": "dft", "energy_above_hull_meV_per_atom": 97, "band_gap_eV": 0.79, "band_gap_with_spin_orbit_eV": 0.64, "magnetic_order": "none"}, "run_times": {"this_property": ["HSE06 single point with band energies, 2 runs (7 atoms): 9 s (16 k-points, bands at 2 k-points) and 16 s (72 k-points, bands at 3 k-points) on 16 vCPUs (AMD EPYC).", "HSE06+SOC single point with band energies (7 atoms, 16 k-points, bands at 2 k-points): 44 s on 16 vCPUs (AMD EPYC).", "Together these used 18 vCPU-minutes."]}}